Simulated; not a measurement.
{"formula": "Ti8CN3", "space_group": "C2/m", "property": "plasma frequency and Fermi velocity", "method": {"name": "r²SCAN", "program": "The DFT code and BoltzTraP2 26.3.1", "known_error": "In our tests on 28 metals, its plasma frequencies missed the measured ones by 13% in the median and were mostly too high, most of all in the magnets Fe and FeSn, at 1.7 and 2.6 times the measured."}, "notes": ["BoltzTraP2 interpolated the bands from 1025 irreducible k-points. The sums over the Fermi surface are at 300 K, without spin–orbit coupling. The plasma frequency is Drude's, unscreened. All electrons are taken to have one mean free path λ, which isn't calculated. Correlations that make electrons heavier are left out.", "These are the figures of the magnetic order that is given, and can change much with that order."], "caution": "The crystal's structure or ground state is in some doubt; see the notes after the results.", "structure": {"cell": {"a": 9.617, "b": 6.013, "c": 7.092, "beta": 132.74}, "sites": [["Ti", "4i", 0.2124, 0, 0.6663], ["Ti", "4i", 0.2895, 0, 0.3356], ["Ti", "8j", 0.0382, 0.2514, 0.8325], ["C", "2a", 0, 0, 0], ["N", "2b", 0, 0.5, 0], ["N", "4f", 0.25, 0.25, 0.5]], "relaxed_in": "r²SCAN", "starting_structure": "a calculated one from the Alexandria database"}, "values": {"plasma_frequency_eV": 3.23, "rms_fermi_velocity_1e5_m_per_s": 2.89, "resistivity_times_mean_free_path_1e-16_ohm_m2": 14.5, "lowest_plasma_frequency_eV": 3.06, "highest_plasma_frequency_eV": 3.34, "resistivity_times_mean_free_path_along_best_axis_1e-16_ohm_m2": 13.6, "resistivity_times_mean_free_path_along_worst_axis_1e-16_ohm_m2": 16.3, "spin_polarisation_of_current_percent": 12}, "ground_state": {"method": "r²SCAN", "program": "dft", "energy_above_hull_meV_per_atom": 37, "magnetic_order": "ferromagnetic", "kind_of_order_is_decided_in_this_method": false}, "notes_on_the_results": {"notes": ["The plasma frequency is 3.34 eV along b, 3.29 at 2° from the normal to the ab plane and 3.06 at 2° from a, with a root mean square of 3.23.", "The resistivity times λ is 13.6 × 10⁻¹⁶ Ω m² along b, 13.9 at 2° from the normal to the ab plane and 16.3 at 2° from a, with a harmonic mean of 14.5.", "The mean plasma frequency is 2.42 eV for the majority spin and 2.14 eV for the minority spin, which add in squares. In these sums the two spins have 0.30 and 0.30 states per eV and atom, with root-mean-square velocities of 3.08 and 2.69 × 10⁵ m/s. With one relaxation time, the current's spin polarisation is 12%, in favour of the majority spin.", "The remaining notes are on the crystal's structure and ground state.", "The magnetic order is undecided, since the lowest states are too close to rank with confidence. DFT often gives a metal weak moments that the real one lacks, so this one's may not be real."]}, "run_times": {"this_property": ["r²SCAN single point with band energies, 6 runs (12 atoms, 576 k-points, spin-polarised): from 25 s (bands at 143 k-points) to 40 s (bands at 375 k-points) on 16 vCPUs, summing to 3.3 min.", "BoltzTraP2, band interpolation and Boltzmann transport, 3 runs (12 atoms): from 6 s (13 bands, 143 irreducible k-points) to 15 s (14 bands, 1,025 irreducible k-points) on 4 vCPUs (AMD EPYC), summing to 28 s.", "Together these used 55 vCPU-minutes."]}}